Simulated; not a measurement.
{"formula": "SrCaMnS3", "space_group": "Cmcm", "property": "electronic permittivity and Born charges", "method": {"name": "HSE06 perturbation theory, with the ions held, on the structure from r²SCAN, in its magnetic order and averaged over that order's domains", "program": "dft", "known_error": "In our tests of HSE06 on 15 magnetic insulators, beside four in which it gave no value or didn't finish, the electronic permittivity was typically 6% from the measured one, and no crystal's mean error was much over 10%, except in two compounds of Eu, whose values were 20 and 51% too high."}, "notes": ["The indices and the reflectance, at normal incidence, hold well below the gap and above the vibrations, and the polarisability is by Clausius and Mossotti's relation. A single permittivity is a mean over directions, and the single index and the reflectance follow from the mean electronic permittivity. The principal indices are listed lowest first, and the birefringence is their spread.", "Tensors have x along a and y in the plane of a and b, and a Born tensor is that of the atom at its site's listed position, with a row for each direction of the field. An element's sites are numbered in the structure's order.", "The structure's stability wasn't tested in HSE06.", "The remaining notes are on the crystal's structure and ground state.", "r²SCAN can choose the wrong magnetic order, or give one to a crystal that really has none."], "caution": "Some of these results are doubtful; see the notes after them.", "values": {"electronic_permittivity": 4.61, "refractive_index": 2.15, "principal_refractive_indices": [2.094, 2.153, 2.192], "birefringence": 0.098, "reflectance_below_the_gap": 0.133, "electronic_polarisability_Å3_per_formula_unit": 18.6, "electronic_permittivity_tensor": [[4.8, 0, 0], [0, 4.38, 0], [0, 0, 4.64]], "born_charges_e": [{"site": "Sr", "mean": 2.63, "tensor": [[2.68, 0, 0], [0, 3.01, 0], [0, 0, 2.2]]}, {"site": "Ca", "mean": 2.17, "tensor": [[2.38, 0, 0], [0, 1.6, 0.28], [0, 0.49, 2.52]]}, {"site": "Mn", "mean": 1.52, "tensor": [[1.73, 0, 0], [0, 1.25, 0], [0, 0, 1.57]]}, {"site": "S1", "mean": -2.13, "tensor": [[-2.65, 0, 0], [0, -1.98, 0], [0, 0, -1.77]]}, {"site": "S2", "mean": -2.09, "tensor": [[-2.07, 0, 0], [0, -1.94, 0.08], [0, 0.12, -2.26]]}]}, "structure": {"cell": {"a": 4.019, "b": 13.203, "c": 10.769}, "sites": [["Sr", "4c", 0, 0.245, 0.25], ["Ca", "4a", 0, 0, 0], ["Mn", "4c", 0, 0.5234, 0.25], ["S", "4c", 0, 0.9209, 0.25], ["S", "8f", 0, 0.3647, 0.58]], "relaxed_in": "r²SCAN", "starting_structure": "a calculated one from the Open Quantum Materials Database"}, "ground_state": {"method": "r²SCAN", "program": "dft", "energy_above_hull_meV_per_atom": 68, "magnetic_order": "antiferromagnetic"}, "notes_on_the_results": {"notes": ["Those differ slightly, which adds to the error of any difference between the runs, and can by itself fail a check.", "The field's k-mesh was a little too coarse. So HSE06's response is corrected by half of the change that PBEsol+U shows from that mesh to a converged one, since HSE06's electronic permittivity changed by about that share in our tests. Uncorrected, the mean electronic permittivity is 4.54.", "The remaining notes are on the crystal's structure and ground state.", "Without a U, the gap in r²SCAN of a compound with moments on an open d shell can be several times too narrow."]}, "run_times": {"this_property": ["HSE06 single point (24 atoms, 8 k-points, spin-polarised): 31 s on 16 vCPUs (AMD EPYC).", "HSE06 DFPT permittivity and Born charges with their ground state (24 atoms, 8 k-points, spin-polarised): 20 min on 32 vCPUs (AMD EPYC).", "PBEsol+U single point (24 atoms, 20 k-points, spin-polarised): 10 s on 4 vCPUs (AMD EPYC).", "PBEsol+U single point (24 atoms, 72 k-points, spin-polarised): 15 s on 16 vCPUs (Intel Xeon).", "PBEsol+U single point with band energies, 3 runs (24 atoms, 72 k-points, spin-polarised): from 14 s (bands at 21 k-points) to 31 s (bands at 76 k-points) on 16 vCPUs (AMD EPYC), summing to 63 s.", "PBEsol+U DFPT permittivity and Born charges with their ground state (24 atoms, 8 k-points, spin-polarised): 83 s on 16 vCPUs (AMD EPYC).", "PBEsol+U DFPT permittivity and Born charges with their ground state (24 atoms, 36 k-points, further k-points of its own for the field's response, spin-polarised): 4.5 min on 16 vCPUs (Intel Xeon).", "Together these used 13 vCPU-hours."]}}